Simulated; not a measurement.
{"formula": "KLiFeBr4", "space_group": "I-4", "property": "refractive index and optical absorption", "method": {"name": "r²SCAN+U+rVV10 by independent particles, moved to HSE06's gap, without excitons, local fields, phonons or spin–orbit coupling", "program": "dft", "known_error": "We have no test on magnets, and in our tests on 54 other crystals with direct gaps over 1.2 eV, it missed the refractive index measured below the gap by 3% on average."}, "notes": ["In a magnet one shift for all transitions is crude, and those within an ion's own shell, which colour many such crystals, are missing.", "The onsets share the error of HSE06's gap. In our tests on 44 magnetic insulators of 3d metals, HSE06 missed the measured gap, mostly an edge of absorption, by 0.7 eV on average, and was usually too wide.", "The remaining notes are on the crystal's structure and ground state.", "In our tests on five chlorides and bromides, the gap in r²SCAN with a U was up to 1.5 eV too narrow.", "r²SCAN+U+rVV10 can choose the wrong magnetic order, or give one to a crystal that really has none."], "caution": "Some of these results are doubtful; see the notes after them.", "values": {"refractive_index_at_long_wavelengths": 1.69, "electronic_permittivity": 2.84, "refractive_index_at_589_nm": 1.72, "refractive_index_at_589_nm_by_polarisation": {"across c": 1.74, "along c": 1.66}, "birefringence_at_long_wavelengths": 0.076, "birefringence_at_589_nm": 0.084, "abbe_number": 32, "onset_of_direct_absorption_at_1_per_μm_eV": 4.02, "onset_above_band_gap_eV": 0.31, "onset_of_direct_absorption_at_10_per_μm_eV": 5.0, "direct_absorption_at_589_nm_per_μm": 0, "efficiency_of_an_ideal_solar_cell_0.5_μm_thick_by_direct_absorption_percent": 0.1}, "structure": {"cell": {"a": 7.205, "c": 8.589}, "sites": [["K", "2a", 0, 0, 0], ["Li", "2b", 0, 0, 0.5], ["Fe", "2c", 0, 0.5, 0.25], ["Br", "8g", 0.1839, 0.2377, 0.3564]], "relaxed_in": "r²SCAN+U+rVV10 (U = 2.5 eV on Fe)", "starting_structure": "a calculated one from the Alexandria database"}, "ground_state": {"method": "r²SCAN+U+rVV10", "program": "dft", "energy_above_hull_meV_per_atom": 97, "magnetic_order": "antiferromagnetic", "kind_of_order_is_decided_in_this_method": false}, "notes_on_the_results": {"notes": ["Every transition is moved up by 0.88 eV, which makes the least direct gap 3.73 eV, as in HSE06. That is also its band gap, to within 0.02 eV.", "The transition across r²SCAN+U+rVV10's least direct gap is forbidden or nearly so: its Kane energy 2|p|²/m is under 0.01 eV. The first transition at that point whose mean Kane energy is 1 eV or more lies 1.56 eV higher.", "The polarisations' onsets lie close together: their spread, from where one reaches 1 per μm to where all do, is 0.03 eV.", "Up to 11 eV, the mean ε₂, smoothed by 0.1 eV, has peaks of 0.19 at 4.1 eV, 0.81 at 5.3 eV, 4.2 at 9.4 eV and 4.4 at 10.3 eV.", "The order of its spins splits polarisations that the given structure makes alike, so the spread of the onsets is unsure, and the birefringence may owe something to that order.", "The remaining notes are on the crystal's structure and ground state.", "The magnetic order is undecided, since the lowest states are too close to rank with confidence.", "The gap depends on the order: in r²SCAN+U+rVV10 and on the same k-points, another state, with a net moment of 4.0 μB per formula unit, has a gap that is 0.09 eV narrower."]}, "run_times": {"this_property": ["HSE06 single point with band energies (14 atoms, 18 k-points, bands at 5 k-points, spin-polarised): 58 s on 16 vCPUs (Intel Xeon).", "r²SCAN+U+rVV10 single point with independent-particle optics (14 atoms, 96 k-points, 24-point k-mesh for the optics, 144 bands, k·p interpolation between the k-points, spin-polarised): 73 s on 16 vCPUs (Intel Xeon).", "r²SCAN+U+rVV10 single point with independent-particle optics (14 atoms, 96 k-points, 1 k-point for the optics, 42 empty bands, spin-polarised): 86 s on 16 vCPUs (Intel Xeon).", "Together these used 58 vCPU-minutes."]}}